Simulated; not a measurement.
{"material": "amorphous SiO₂/largely crystalline HfO₂ with an oxide layer of 50% Ba and 50% La, at 3.6×10¹⁴ cations/cm²", "family": "thinner and thicker dipole layers between amorphous silica and largely crystalline hafnia", "design": {"dopant": "La", "codopant": "Ba", "share": 50, "cations": 4}, "added_cations_1e14_per_cm2": {"Ba": 1.81, "La": 1.81}, "method": "Learned potentials made this structure. NEP89 quenched the two films, and PET-MAD relaxed them, and then, with every mass set to 25 u, melted the middle of the stack at 5000 K, held it at 3200 K for 4.5 ps, cooled it to 1400 K in 9 ps and then to 100 K, and relaxed it. r²SCAN at 500 eV (PAW, Γ point, dipole correction) then relaxed it for up to 12 steps, towards 0.12 eV/Å. Atoms tagged 0 stayed where the potentials put them, and those tagged 2 moved as one body. The undoped stacks' and crystalline oxides' values were calculated beforehand in the DFT code, with the same PAW files. A threshold shift is the vacuum step of a blank, which is the same stack with a layer of HfO₂, less this stack's. The blank's layer has as many cations as this one. What HSE06 adds to the blank is taken from a blank with eight. No cell was tested for whether bonds still join the silica to the hafnia.", "check_against_measurements": "At this dose the method failed its check. With La, Al and Y, mean shifts from the blank were 0.165 V off, where predicting no shift gives 0.166, though the three came out in the measured order. From the stack with no layer, which wasn't the check's zero, they were 0.05 V off. The measured values were interpolated or scaled from other doses, and the other elements and quantities are unchecked at this one. No measured shift was compared for Ba. Measured with La alone, in other stacks: −55 mV for each 10¹⁴/cm² (Suarez-Segovia et al., IEEE Electron Device Letters), and −0.35 V from a cap of unknown dose (Sato et al., VLSI Symposium 2008).", "limits": "There is no silicon channel, gate metal or fixed charge, and the layer was put at the interface by hand. The potentials have no explicit long-range electrostatics. PET-MAD's energies favour large dipoles more than r²SCAN's do, so it probably exaggerates differences between layers. The slab's free faces can set its gap. The melt's height is fixed by an assumed volume for each oxide, which the added thickness mostly repeats.", "note": "This is one small glass. Its step scatters from glass to glass by 0.6 to 1.2 V, depending on the layer, so only the mean of many is a prediction. A state's shares are as the DFT code divides it among the atoms, and another division would give other shares.", "zero_of_the_shifts": "The blank only adds HfO₂ to HfO₂, which should shift nothing, yet its vacuum step lies 0.21 ± 0.05 V from that of the stack with no layer, for an unknown cause. So the zero of these shifts is unsure by about that much, and those from the blank were mostly more negative than the measured ones.", "threshold_shift_of_all_cells_V": {"mean": -0.642, "standard_error": 0.069, "cells": 128, "mean_from_the_stack_with_no_layer": -0.429}, "r2SCAN": {"vacuum_step_hafnia_less_silica_eV": -0.149, "slab_gap_eV": 3.945, "highest_filled_state_shares": {"O": 0.95, "Si": 0.0, "Hf": 0.05, "Ba": 0.0, "La": 0.0}, "lowest_empty_state_shares": {"O": 0.64, "Si": 0.18, "Hf": 0.03, "Ba": 0.04, "La": 0.11}, "threshold_shift_V": -1.669, "largest_force_left_eV_per_angstrom": 0.092, "dopants": {"Ba": {"effective_coordination_number": 6.33, "oxygen_bond_angstrom": 2.752, "share_of_its_oxygens_on_Si": 0.38, "share_of_its_oxygens_on_Hf": 0.62}, "La": {"effective_coordination_number": 5.53, "oxygen_bond_angstrom": 2.446, "share_of_its_oxygens_on_Si": 0.42, "share_of_its_oxygens_on_Hf": 0.75}}, "Si_O_Si_bridges": 45, "oxygens_on_one_Si": 6, "O_O_bonds": 0}, "structure_from_the_learned_potentials": {"cell_angstrom": [10.5, 10.5, 28.0], "elements": "O O O Si O O Si Si O O O O O O Si O O Si Si O O O Si O O Si Si Si Si O O O Si Si O O O O O O O O O Si O Si O O O O O O Si Si Si O Si O Si O Si O O Si O Si Si O O O O O O O Hf Hf O O O Hf O O O Hf O Hf Hf O O O O Hf O Hf O O Hf O Hf O Hf O O Hf O Hf O O O O O O Hf O O O O Hf Hf Hf O O O O O Hf O Hf O O O Hf Hf Hf O O Hf O Hf O O O O O Ba O O La O O O Ba La", "tags": "010101000100110001111001111100000010100001110011001100111000000011110011212111122111122221111111211112222122122221112211222111121211211221221121111111111", "positions_angstrom": [[1.491, 1.993, 8.701], [1.908, 4.5, 9.899], [9.067, 2.102, 5.195], [4.969, 9.217, 11.647], [9.126, 8.83, 7.352], [2.376, 7.187, 9.632], [10.117, 4.784, 8.076], [3.852, 3.66, 6.364], [1.049, 8.034, 7.419], [4.296, 0.186, 11.61], [8.272, 7.332, 5.352], [5.706, 0.946, 7.922], [7.373, 2.053, 9.753], [0.394, 10.049, 9.027], [5.2, 6.271, 6.978], [8.322, 10.027, 5.157], [3.523, 3.583, 7.924], [0.783, 0.944, 9.715], [2.103, 5.963, 10.661], [8.788, 6.212, 11.541], [9.223, 8.787, 11.559], [2.605, 4.09, 5.452], [10.39, 8.672, 8.355], [1.763, 0.67, 10.997], [6.817, 4.91, 10.481], [8.554, 2.026, 10.887], [7.957, 9.773, 11.152], [8.38, 4.838, 10.733], [1.323, 4.971, 5.826], [8.034, 4.657, 5.549], [4.728, 7.453, 5.972], [4.507, 6.543, 8.426], [7.152, 0.854, 8.673], [3.943, 8.838, 6.268], [6.535, 6.374, 13.402], [4.949, 4.838, 6.274], [9.612, 4.723, 9.618], [9.481, 3.463, 7.372], [6.614, 1.457, 5.476], [8.233, 0.871, 7.454], [0.058, 4.29, 5.086], [7.608, 10.035, 9.573], [2.994, 2.143, 12.878], [3.744, 7.812, 9.051], [1.112, 4.947, 7.454], [1.286, 8.006, 5.807], [9.968, 1.706, 10.213], [3.548, 2.474, 10.331], [4.82, 10.1, 5.842], [6.773, 6.34, 7.24], [8.598, 3.449, 11.633], [9.981, 7.598, 9.474], [9.26, 3.594, 5.755], [5.319, 1.043, 6.332], [2.593, 3.174, 9.176], [9.895, 7.931, 14.716], [3.173, 1.366, 11.502], [9.29, 6.03, 7.437], [9.034, 8.709, 5.728], [0.013, 8.662, 5.078], [8.076, 6.075, 6.356], [2.578, 8.879, 5.418], [1.52, 6.485, 5.329], [8.101, 0.973, 5.831], [4.55, 8.447, 10.298], [5.826, 7.724, 14.006], [9.837, 7.322, 11.039], [4.668, 8.384, 13.016], [3.565, 8.89, 7.847], [4.25, 2.17, 5.936], [6.583, 9.25, 11.759], [8.314, 0.72, 11.866], [6.876, 5.404, 22.215], [3.288, 0.978, 15.658], [4.164, 5.641, 22.315], [5.021, 5.401, 16.105], [5.56, 2.84, 13.704], [1.153, 10.454, 18.757], [4.904, 3.282, 16.36], [4.28, 1.738, 22.354], [8.188, 0.29, 22.357], [10.047, 1.719, 16.858], [6.467, 3.561, 18.855], [9.799, 0.724, 18.476], [8.993, 9.477, 17.728], [6.945, 7.332, 21.529], [1.381, 3.597, 20.746], [5.242, 7.354, 22.748], [10.461, 3.521, 22.334], [10.111, 4.554, 17.383], [4.263, 6.09, 17.714], [8.325, 6.548, 14.874], [3.647, 1.41, 18.376], [10.176, 3.516, 15.769], [6.279, 0.282, 18.806], [2.43, 6.862, 19.346], [9.538, 9.112, 22.15], [6.988, 4.902, 15.658], [5.494, 1.994, 18.084], [5.08, 7.34, 15.388], [1.112, 5.554, 18.205], [8.004, 8.089, 22.922], [8.291, 6.214, 20.384], [9.154, 5.141, 21.909], [5.671, 1.988, 20.922], [3.461, 2.739, 14.78], [2.694, 2.148, 21.273], [4.874, 5.428, 20.5], [1.545, 3.359, 15.105], [2.309, 5.054, 21.752], [2.958, 0.03, 22.514], [8.463, 9.045, 20.44], [6.366, 3.91, 20.767], [10.427, 7.29, 18.626], [4.06, 9.044, 17.499], [2.015, 3.975, 18.92], [10.237, 6.801, 22.395], [4.153, 8.968, 21.984], [0.046, 8.1, 16.634], [4.285, 7.666, 18.927], [4.611, 3.688, 22.829], [5.472, 0.049, 22.475], [7.999, 3.328, 21.813], [3.89, 4.85, 14.531], [8.519, 7.107, 16.774], [8.449, 7.61, 18.808], [3.308, 9.34, 20.189], [9.365, 1.833, 21.691], [7.123, 8.567, 14.533], [0.186, 0.384, 22.302], [6.551, 1.302, 16.407], [6.814, 2.885, 15.198], [6.808, 0.148, 20.849], [2.716, 0.02, 17.304], [8.427, 1.264, 19.942], [2.857, 7.382, 22.21], [1.667, 0.252, 20.781], [1.113, 9.691, 16.195], [1.273, 6.859, 21.003], [5.778, 8.802, 20.581], [0.31, 1.846, 20.161], [0.108, 5.207, 20.294], [0.815, 8.828, 21.118], [0.781, 6.642, 11.483], [10.081, 0.22, 14.357], [3.228, 5.733, 11.764], [9.671, 5.165, 14.601], [6.434, 9.4, 16.798], [6.448, 7.682, 18.445], [8.694, 2.507, 14.711], [1.401, 6.652, 16.515], [1.672, 6.118, 14.055], [5.27, 4.689, 12.197]]}, "structure_after_r2SCAN": {"cell_angstrom": [10.5, 10.5, 28.0], "elements": "O O O Si O O Si Si O O O O O O Si O O Si Si O O O Si O O Si Si Si Si O O O Si Si O O O O O O O O O Si O Si O O O O O O Si Si Si O Si O Si O Si O O Si O Si Si O O O O O O O Hf Hf O O O Hf O O O Hf O Hf Hf O O O O Hf O Hf O O Hf O Hf O Hf O O Hf O Hf O O O O O O Hf O O O O Hf Hf Hf O O O O O Hf O Hf O O O Hf Hf Hf O O Hf O Hf O O O O O Ba O O La O O O Ba La", "tags": "010101000100110001111001111100000010100001110011001100111000000011110011212111122111122221111111211112222122122221112211222111121211211221221121111111111", "positions_angstrom": [[1.491, 1.993, 8.701], [1.876, 4.497, 9.876], [9.067, 2.102, 5.195], [4.929, 9.216, 11.659], [9.126, 8.83, 7.352], [2.362, 7.17, 9.624], [10.117, 4.784, 8.076], [3.852, 3.66, 6.364], [1.049, 8.034, 7.419], [4.324, 0.217, 11.643], [8.272, 7.332, 5.352], [5.706, 0.946, 7.922], [7.422, 2.047, 9.736], [0.361, 10.072, 8.964], [5.2, 6.271, 6.978], [8.322, 10.027, 5.157], [3.523, 3.583, 7.924], [0.795, 0.922, 9.702], [2.072, 5.954, 10.663], [8.736, 6.192, 11.508], [9.164, 8.764, 11.545], [2.605, 4.09, 5.452], [10.39, 8.672, 8.355], [1.832, 0.542, 10.884], [6.761, 4.816, 10.541], [8.573, 2.001, 10.906], [7.902, 9.744, 11.121], [8.332, 4.797, 10.737], [1.323, 4.971, 5.826], [8.034, 4.657, 5.549], [4.728, 7.453, 5.972], [4.507, 6.543, 8.426], [7.152, 0.854, 8.673], [3.943, 8.838, 6.268], [6.445, 6.352, 13.366], [4.949, 4.838, 6.274], [9.569, 4.713, 9.605], [9.481, 3.463, 7.372], [6.614, 1.457, 5.476], [8.233, 0.871, 7.454], [0.058, 4.29, 5.086], [7.558, 10.011, 9.545], [2.796, 2.086, 12.835], [3.728, 7.808, 9.055], [1.112, 4.947, 7.454], [1.286, 8.006, 5.807], [10.007, 1.663, 10.284], [3.528, 2.479, 10.35], [4.82, 10.1, 5.842], [6.773, 6.34, 7.24], [8.63, 3.425, 11.64], [9.969, 7.609, 9.471], [9.26, 3.594, 5.755], [5.319, 1.043, 6.332], [2.584, 3.171, 9.182], [9.6, 7.551, 14.682], [3.137, 1.325, 11.489], [9.29, 6.03, 7.437], [9.034, 8.709, 5.728], [0.013, 8.662, 5.078], [8.076, 6.075, 6.356], [2.578, 8.879, 5.418], [1.52, 6.485, 5.329], [8.101, 0.973, 5.831], [4.505, 8.485, 10.287], [5.7, 7.674, 13.998], [9.791, 7.302, 11.029], [4.58, 8.36, 12.992], [3.565, 8.89, 7.847], [4.25, 2.17, 5.936], [6.546, 9.206, 11.746], [8.247, 0.687, 11.844], [6.466, 5.106, 22.195], [2.938, 0.749, 15.603], [3.754, 5.343, 22.295], [4.701, 5.213, 16.077], [5.322, 2.646, 13.663], [0.766, 10.162, 18.72], [4.555, 3.078, 16.347], [3.871, 1.44, 22.335], [7.778, -0.009, 22.337], [9.672, 1.4, 16.842], [6.08, 3.275, 18.834], [9.412, 0.424, 18.472], [8.595, 9.196, 17.692], [6.536, 7.033, 21.509], [0.972, 3.299, 20.726], [4.833, 7.056, 22.728], [10.052, 3.223, 22.314], [9.728, 4.239, 17.325], [3.826, 5.873, 17.626], [8.063, 6.198, 14.859], [3.236, 1.124, 18.315], [9.861, 3.17, 15.75], [5.845, 0.018, 18.797], [2.02, 6.547, 19.326], [9.129, 8.813, 22.13], [6.652, 4.659, 15.586], [5.082, 1.725, 18.066], [4.946, 7.153, 15.338], [0.721, 5.235, 18.192], [7.595, 7.791, 22.902], [7.881, 5.916, 20.364], [8.744, 4.842, 21.889], [5.261, 1.689, 20.902], [3.14, 2.529, 14.792], [2.285, 1.849, 21.253], [4.464, 5.13, 20.48], [1.258, 3.157, 15.125], [1.9, 4.755, 21.732], [2.549, -0.268, 22.494], [8.053, 8.746, 20.42], [5.956, 3.611, 20.747], [10.029, 6.983, 18.601], [3.624, 8.77, 17.472], [1.621, 3.658, 18.896], [9.828, 6.502, 22.375], [3.744, 8.669, 21.964], [-0.303, 7.785, 16.628], [3.855, 7.391, 18.919], [4.202, 3.39, 22.809], [5.062, -0.25, 22.455], [7.589, 3.03, 21.793], [3.615, 4.669, 14.497], [8.172, 6.816, 16.744], [8.054, 7.309, 18.784], [2.897, 9.026, 20.169], [8.956, 1.534, 21.672], [6.886, 8.63, 14.557], [-0.224, 0.085, 22.282], [6.152, 1.034, 16.398], [6.464, 2.641, 15.225], [6.398, -0.15, 20.829], [2.298, -0.246, 17.226], [8.022, 0.959, 19.921], [2.447, 7.083, 22.19], [1.258, -0.047, 20.761], [0.698, 9.405, 16.15], [0.864, 6.56, 20.983], [5.369, 8.504, 20.562], [-0.096, 1.545, 20.137], [-0.298, 4.904, 20.255], [0.406, 8.529, 21.098], [0.734, 6.615, 11.457], [9.178, -0.249, 14.524], [3.175, 5.698, 11.771], [9.354, 4.799, 14.552], [6.001, 9.14, 16.833], [6.046, 7.37, 18.42], [8.313, 2.236, 14.714], [1.035, 6.341, 16.497], [1.307, 5.774, 14.043], [5.136, 4.549, 12.255]]}, "run_times": ["melt and quench of 2 cells with the learned potential PET-MAD, 64 runs (153 atoms): 1,863 to 4,908 s each on 4 vCPUs (AMD EPYC, Intel Xeon).", "r²SCAN relaxation, 128 runs (153 atoms): 119 to 816 s each on 16 vCPUs (AMD EPYC, Intel Xeon).", "HSE06 single point, 4 runs (153 atoms): 329 to 444 s each on 16 vCPUs (AMD EPYC)."]}